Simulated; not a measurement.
{"material": "ScNiGa₂ on Ge(110)", "family": "metallic compounds on silicon and germanium", "design": {"semiconductor": "Ge", "face": "(110)", "contact": "ScNiGa2"}, "name": "ScNiGa₂ on Ge(110)", "semiconductor": "Ge", "semiconductor_face": "(110)", "contact": "ScNiGa2", "contact_structure": "relaxed from COD 1522446", "contact_space_group": "Cmcm", "spin": "none, so any magnetic order is left out", "terminating_element": null, "segregated_element": null, "method": "Periodic cells of alternating semiconductor and contact, each with two interfaces and its own orientation of the contact, which takes the strain. The learned potential PET-MAD chose each cell's endings and arrangement. Our DFT code then relaxed all but the semiconductor's middle in r²SCAN (PAW, 480 eV). A barrier joins r²SCAN's Fermi level to the bulk's HSE06 band edges through the electrostatic potential in that middle, with spin–orbit coupling in the valence edge. It and the interface energy are means of the cell's two interfaces. The interface energy is against the bulk semiconductor and the strained contact, whose strain energy is the learned potential's, at the chemical potentials given, which are in the middle of any range that is left free, and against the pure element for any added atoms. That with no reservoir has each cell at the potentials that favour it least, of those that the two crystals allow. A relaxation has settled once its forces are under 0.12 eV/Å and the next step promises under 0.03 eV, or once they are under 0.35 eV/Å and two steps have gained under 0.03 eV.", "check_against_measurements": {"summary": "This method failed its comparison with measurements on such contacts. Against published barriers of 12 compound contacts on Si and Ge, half of them sputtered nitrides and most with one reading, it was 0.30 eV off (root mean square). The difference between two contacts was 0.36 eV off, which is worse than the 0.26 eV of predicting none, and had the right sign in only 7 of 18 pairs that differ by 0.2 eV or more. Three of the nitrides, including the worst miss, had an amorphous layer at the interface, which the calculation lacks, but it fails without them too. SiGe and interface energies are unchecked. So these values are this method's, and aren't known to be a real contact's.", "properties": {}}, "known_limit": "In the comparison with measurements, six of the seven contacts on Ge whose electron barriers were calculated under 0.35 eV measure 0.49 to 0.60 eV. So a low calculated electron barrier on Ge, or a high one for holes, is probably not a real contact's.", "notes": ["every interface is clean and at 0 K; the search lets the outer 3 to 4 Å of each crystal mix, which for a reactive metal can take up most or all of the contact, as that may be only 11 Å thick", "the search is short and can miss the lowest arrangement, and the barriers have no image lowering or band bending", "the k-mesh is shifted to leave out the zone's centre, so states at a band's very edge aren't sampled; a negative barrier means that the Fermi level lies in the band, and its size is rough", "VASP supplied the band edges' small steps from the k-mesh to the true extrema, and the spin–orbit shift"], "caution": "Some of these results are doubtful; see the notes after them.", "electron_barrier_eV": 0.38, "hole_barrier_eV": 0.27, "hse06_band_gap_eV": 0.65, "interface_energy_J_per_m2": 0.62, "interface_energy_with_no_reservoir_J_per_m2": 1.93, "values_are": "means over the cells", "cells_without_a_result": 0, "barrier_standard_error_eV": 0.14, "barrier_standard_error_is": "from the 0.14 eV by which such a contact's cells usually scatter", "chemical_potentials_against_the_elements_eV": {"Ge": 0.0, "Sc": -0.93, "Ni": -0.93, "Ga": -0.46}, "cells": [{"contact_face": "(021)", "contact_strains_percent": [0.6, -5.7], "area_angstrom2": 91.1, "formula": "Ga36Ge106Ni18Sc26", "electron_barrier_eV": 0.38, "hole_barrier_eV": 0.27, "interface_energy_J_per_m2": 0.62, "rough_electron_barriers_at_the_semiconductors_upper_and_lower_faces_from_the_field_in_its_middle_eV": [0.48, 0.28], "depth_of_the_deepest_atom_whose_bonding_differs_from_the_bulks_angstrom": 4.0, "k_mesh": [4, 4, 1], "largest_force_eV_per_angstrom": 0.072, "relaxation_settled": true, "thickest_mixed_layer_angstrom": 1.8, "contact_atoms": 80, "contact_atoms_over_3.6_angstrom_from_the_semiconductors": 50, "structure_from_the_learned_potential": {"lattice_angstrom": [[8.027, 5.676, 0.0], [-8.027, 5.676, 0.0], [1.914, 3.405, 39.764]], "species": ["Ga", "Ga", "Ga", "Ni", "Ni", "Ni", "Ga", "Ga", "Ga", "Ga", "Ga", "Ga", "Ga", "Ni", "Ni", "Ga", "Ni", "Ga", "Sc", "Sc", "Sc", "Sc", "Sc", "Sc", "Ge", "Ge", "Ge", "Ge", "Ge", "Ge", "Sc", "Ge", "Ge", "Ge", "Ge", "Ge", "Ge", "Ge", "Ge", "Ge", "Ge", "Ge", "Ge", "Ge", "Ge", "Ge", "Ge", "Ge", "Ge", "Ge", "Ge", "Ge", "Ge", "Ge", "Ge", "Ge", "Ge", "Ge", "Ge", "Ge", "Ge", "Ge", "Ge", "Ge", "Ge", "Ge", "Ge", "Ge", "Ge", "Ge", "Ge", "Ge", "Ge", "Ge", "Ge", "Ge", "Ge", "Ge", "Ge", "Ge", "Ge", "Ge", "Ge", "Ge", "Ge", "Ge", "Ge", "Ge", "Ge", "Ge", "Ge", "Ge", "Ge", "Ge", "Ge", "Ge", "Ge", "Ge", "Ge", "Ge", "Ge", "Ge", "Ge", "Ge", "Ge", "Ge", "Ge", "Ge", "Ge", "Ge", "Ge", "Ge", "Ge", "Ge", "Ge", "Ge", "Ge", "Ge", "Ge", "Ge", "Ge", "Ge", "Ge", "Ge", "Sc", "Ge", "Ge", "Ge", "Ge", "Ge", "Ge", "Ge", "Sc", "Sc", "Sc", "Sc", "Sc", "Sc", "Ga", "Ni", "Ga", "Ni", "Ga", "Ga", "Ga", "Ga", "Ni", "Ga", "Ga", "Ni", "Ni", "Ga", "Ni", "Ga", "Ga", "Ga", "Sc", "Sc", "Sc", "Sc", "Sc", "Sc", "Ga", "Ga", "Ga", "Ni", "Ni", "Ni", "Ga", "Ga", "Ga", "Ga", "Ga", "Ga", "Ni", "Ni", "Ni", "Ga", "Ga", "Ga", "Sc", "Sc", "Sc", "Sc", "Sc", "Sc"], "cartesian_positions_angstrom": [[-2.013, 2.119, -18.114], [-1.976, 5.872, -18.106], [-2.014, 9.616, -18.04], [7.445, 5.878, -17.939], [-0.55, 3.997, -17.91], [-0.542, 7.73, -17.849], [-6.195, 5.864, -17.848], [1.878, 4.001, -17.801], [1.866, 7.749, -17.787], [0.222, 9.683, -16.67], [0.124, 2.106, -16.617], [-4.022, 5.898, -16.58], [0.195, 5.825, -16.518], [2.509, 2.086, -16.456], [2.629, 5.859, -16.386], [3.984, 7.815, -16.37], [-5.442, 3.998, -16.356], [4.003, 3.918, -16.248], [5.84, 5.922, -15.788], [-2.159, 4.06, -15.654], [-2.181, 7.557, -15.359], [1.356, 7.771, -14.76], [1.315, 3.909, -14.696], [-7.041, 5.946, -14.628], [-0.882, 9.639, -14.429], [-4.569, 4.868, -14.276], [-4.704, 7.442, -14.235], [-0.944, 2.125, -14.201], [3.605, 5.792, -14.143], [-0.623, 5.861, -14.019], [6.07, 5.808, -12.611], [-2.039, 8.353, -12.38], [1.968, 2.75, -12.162], [2.112, 8.155, -12.15], [0.214, 9.777, -12.122], [0.011, 4.414, -12.046], [3.916, 4.224, -12.045], [-4.041, 4.068, -12.025], [-1.909, 2.907, -11.992], [-2.011, 7.133, -10.153], [-4.003, 5.678, -10.14], [-6.039, 7.074, -10.091], [0.008, 11.296, -10.076], [4.008, 5.666, -10.014], [0.019, 5.739, -9.999], [-1.981, 1.421, -9.973], [2.031, 7.098, -9.974], [-2.011, 8.474, -8.068], [-4.019, 4.31, -8.069], [2.013, 2.826, -8.057], [0.01, 4.266, -8.035], [-0.017, 9.918, -8.032], [4.033, 4.239, -8.019], [2.019, 8.542, -8.009], [-2.013, 2.873, -8.0], [2.007, 7.095, -6.02], [-2.007, 7.095, -6.02], [6.02, 7.095, -6.02], [-6.02, 7.095, -6.02], [-4.013, 5.676, -6.02], [0.0, 0.0, -6.02], [0.0, 5.676, -6.02], [4.013, 5.676, -6.02], [-4.013, 4.257, -4.013], [0.0, 9.932, -4.013], [0.0, 4.257, -4.013], [4.013, 4.257, -4.013], [-2.007, 8.514, -4.013], [2.007, 2.838, -4.013], [2.007, 8.514, -4.013], [-2.007, 2.838, -4.013], [-2.007, 7.095, -2.007], [-6.02, 7.095, -2.007], [2.007, 7.095, -2.007], [6.02, 7.095, -2.007], [-8.027, 5.676, -2.007], [4.013, 5.676, -2.007], [-4.013, 5.676, -2.007], [0.0, 5.676, -2.007], [0.0, 9.932, 0.0], [4.013, 4.257, 0.0], [-4.013, 4.257, 0.0], [0.0, 4.257, 0.0], [2.007, 2.838, 0.0], [-2.007, 2.838, 0.0], [-2.007, 8.514, 0.0], [2.007, 8.514, 0.0], [-6.02, 7.095, 2.007], [6.02, 7.095, 2.007], [-2.007, 7.095, 2.007], [2.007, 7.095, 2.007], [4.013, 5.676, 2.007], [0.0, 5.676, 2.007], [-8.027, 5.676, 2.007], [-4.013, 5.676, 2.007], [4.013, 4.257, 4.013], [0.0, 4.257, 4.013], [0.0, 9.932, 4.013], [-4.013, 4.257, 4.013], [-2.007, 2.838, 4.013], [2.007, 8.514, 4.013], [2.007, 2.838, 4.013], [-2.007, 8.514, 4.013], [6.02, 7.095, 6.02], [2.007, 7.095, 6.02], [-6.02, 7.095, 6.02], [-2.007, 7.095, 6.02], [0.0, 5.676, 6.02], [-4.013, 5.676, 6.02], [4.013, 5.676, 6.02], [0.0, 0.0, 6.02], [0.051, 9.734, 7.851], [-2.063, 8.56, 7.926], [-0.047, 4.29, 7.998], [2.119, 8.461, 8.035], [1.945, 2.795, 8.067], [4.063, 4.44, 8.164], [-4.001, 4.362, 8.14], [-2.056, 2.817, 8.165], [-1.99, 7.302, 10.001], [0.66, 1.632, 10.014], [0.156, 10.479, 10.106], [-0.071, 5.597, 10.111], [2.131, 7.166, 10.156], [2.456, 4.429, 10.315], [-3.988, 5.811, 10.292], [-1.844, 2.099, 10.63], [4.765, 5.659, 11.282], [1.998, 9.328, 11.525], [-1.857, 9.277, 11.658], [-2.251, 4.582, 11.708], [2.413, 1.855, 11.774], [-0.064, 7.266, 12.326], [0.094, 3.504, 12.333], [-8.029, 5.66, 12.52], [3.324, 7.362, 13.04], [-4.536, 5.381, 13.157], [3.594, 3.736, 13.305], [-2.69, 7.347, 13.877], [-1.301, 5.434, 13.865], [5.416, 5.675, 13.942], [-1.293, 9.284, 13.969], [-2.676, 3.433, 13.969], [1.225, 5.459, 13.988], [1.134, 9.241, 14.065], [1.296, 1.768, 14.164], [-1.062, 1.735, 14.214], [-0.56, 7.331, 15.316], [-0.49, 3.706, 15.403], [1.852, 7.373, 15.383], [-6.128, 5.46, 15.388], [7.509, 5.425, 15.443], [1.942, 3.657, 15.465], [-4.71, 3.57, 15.608], [3.347, 5.553, 15.642], [-4.669, 7.377, 15.636], [5.321, 7.406, 16.344], [-2.743, 9.288, 16.292], [-2.739, 5.473, 16.292], [0.72, 5.522, 17.128], [0.695, 1.714, 17.097], [0.695, 9.234, 17.108], [2.662, 7.389, 17.742], [2.645, 3.608, 17.786], [-5.398, 5.48, 17.748], [-3.924, 3.601, 17.958], [4.11, 5.506, 17.977], [-3.938, 7.373, 17.964], [-1.501, 3.622, 18.003], [6.521, 5.481, 18.001], [-1.524, 7.38, 17.97], [4.766, 7.399, 19.326], [4.75, 3.599, 19.304], [-3.271, 5.484, 19.305], [-0.843, 1.71, 19.345], [-0.863, 9.267, 19.337], [-0.859, 5.507, 19.337], [0.61, 3.613, 19.507], [-7.434, 5.48, 19.55], [0.6, 7.388, 19.524], [2.56, 5.511, 20.178], [-5.499, 7.363, 20.157], [2.555, 9.278, 20.183], [-2.033, 3.596, 21.009], [5.959, 5.503, 20.999], [-2.074, 7.384, 20.971]]}, "structure_relaxed_in_r2scan": {"lattice_angstrom": [[8.027, 5.676, 0.0], [-8.027, 5.676, 0.0], [1.897, 3.405, 39.751]], "species": ["Ga", "Ga", "Ga", "Ni", "Ni", "Ni", "Ga", "Ga", "Ga", "Ga", "Ga", "Ga", "Ga", "Ni", "Ni", "Ga", "Ni", "Ga", "Sc", "Sc", "Sc", "Sc", "Sc", "Sc", "Ge", "Ge", "Ge", "Ge", "Ge", "Ge", "Sc", "Ge", "Ge", "Ge", "Ge", "Ge", "Ge", "Ge", "Ge", "Ge", "Ge", "Ge", "Ge", "Ge", "Ge", "Ge", "Ge", "Ge", "Ge", "Ge", "Ge", "Ge", "Ge", "Ge", "Ge", "Ge", "Ge", "Ge", "Ge", "Ge", "Ge", "Ge", "Ge", "Ge", "Ge", "Ge", "Ge", "Ge", "Ge", "Ge", "Ge", "Ge", "Ge", "Ge", "Ge", "Ge", "Ge", "Ge", "Ge", "Ge", "Ge", "Ge", "Ge", "Ge", "Ge", "Ge", "Ge", "Ge", "Ge", "Ge", "Ge", "Ge", "Ge", "Ge", "Ge", "Ge", "Ge", "Ge", "Ge", "Ge", "Ge", "Ge", "Ge", "Ge", "Ge", "Ge", "Ge", "Ge", "Ge", "Ge", "Ge", "Ge", "Ge", "Ge", "Ge", "Ge", "Ge", "Ge", "Ge", "Ge", "Ge", "Ge", "Ge", "Ge", "Sc", "Ge", "Ge", "Ge", "Ge", "Ge", "Ge", "Ge", "Sc", "Sc", "Sc", "Sc", "Sc", "Sc", "Ga", "Ni", "Ga", "Ni", "Ga", "Ga", "Ga", "Ga", "Ni", "Ga", "Ga", "Ni", "Ni", "Ga", "Ni", "Ga", "Ga", "Ga", "Sc", "Sc", "Sc", "Sc", "Sc", "Sc", "Ga", "Ga", "Ga", "Ni", "Ni", "Ni", "Ga", "Ga", "Ga", "Ga", "Ga", "Ga", "Ni", "Ni", "Ni", "Ga", "Ga", "Ga", "Sc", "Sc", "Sc", "Sc", "Sc", "Sc"], "cartesian_positions_angstrom": [[-2.014, 2.115, -18.1], [-1.982, 5.876, -18.073], [-2.009, 9.593, -18.016], [7.436, 5.855, -17.908], [-0.555, 4.002, -17.903], [-0.528, 7.724, -17.829], [-6.202, 5.839, -17.852], [1.871, 3.995, -17.809], [1.882, 7.743, -17.747], [0.239, 9.666, -16.632], [0.12, 2.101, -16.639], [-4.032, 5.916, -16.543], [0.225, 5.823, -16.517], [2.471, 2.073, -16.468], [2.654, 5.825, -16.324], [4.001, 7.806, -16.338], [-5.433, 3.995, -16.294], [4.003, 3.872, -16.223], [5.842, 5.885, -15.764], [-2.149, 4.057, -15.635], [-2.147, 7.549, -15.242], [1.392, 7.761, -14.716], [1.312, 3.882, -14.702], [-7.064, 5.958, -14.63], [-0.852, 9.648, -14.331], [-4.585, 4.932, -14.237], [-4.728, 7.484, -14.269], [-0.998, 2.104, -14.171], [3.64, 5.791, -14.114], [-0.587, 5.826, -13.997], [6.02, 5.798, -12.549], [-2.101, 8.357, -12.355], [1.92, 2.737, -12.151], [2.134, 8.159, -12.121], [0.197, 9.725, -12.031], [0.018, 4.439, -12.012], [3.859, 4.212, -12.022], [-4.035, 4.085, -12.012], [-1.893, 2.941, -11.972], [-2.02, 7.14, -10.141], [-4.008, 5.684, -10.128], [-6.055, 7.071, -10.078], [-0.006, 11.306, -10.074], [3.996, 5.656, -9.997], [0.026, 5.764, -9.978], [-1.996, 1.42, -9.972], [2.044, 7.11, -9.954], [-2.01, 8.481, -8.063], [-4.022, 4.303, -8.062], [2.007, 2.832, -8.054], [0.01, 4.27, -8.035], [-0.016, 9.918, -8.034], [4.035, 4.23, -8.013], [2.021, 8.547, -8.001], [-2.01, 2.882, -7.998], [2.007, 7.095, -6.02], [-2.007, 7.095, -6.02], [6.02, 7.095, -6.02], [-6.02, 7.095, -6.02], [-4.013, 5.676, -6.02], [0.0, 0.0, -6.02], [0.0, 5.676, -6.02], [4.013, 5.676, -6.02], [-4.013, 4.257, -4.013], [0.0, 9.932, -4.013], [0.0, 4.257, -4.013], [4.013, 4.257, -4.013], [-2.007, 8.514, -4.013], [2.007, 2.838, -4.013], [2.007, 8.514, -4.013], [-2.007, 2.838, -4.013], [-2.007, 7.095, -2.007], [-6.02, 7.095, -2.007], [2.007, 7.095, -2.007], [6.02, 7.095, -2.007], [-8.027, 5.676, -2.007], [4.013, 5.676, -2.007], [-4.013, 5.676, -2.007], [0.0, 5.676, -2.007], [0.0, 9.932, 0.0], [4.013, 4.257, 0.0], [-4.013, 4.257, 0.0], [0.0, 4.257, 0.0], [2.007, 2.838, 0.0], [-2.007, 2.838, 0.0], [-2.007, 8.514, 0.0], [2.007, 8.514, 0.0], [-6.02, 7.095, 2.007], [6.02, 7.095, 2.007], [-2.007, 7.095, 2.007], [2.007, 7.095, 2.007], [4.013, 5.676, 2.007], [0.0, 5.676, 2.007], [-8.027, 5.676, 2.007], [-4.013, 5.676, 2.007], [4.013, 4.257, 4.013], [0.0, 4.257, 4.013], [0.0, 9.932, 4.013], [-4.013, 4.257, 4.013], [-2.007, 2.838, 4.013], [2.007, 8.514, 4.013], [2.007, 2.838, 4.013], [-2.007, 8.514, 4.013], [6.02, 7.095, 6.02], [2.007, 7.095, 6.02], [-6.02, 7.095, 6.02], [-2.007, 7.095, 6.02], [0.0, 5.676, 6.02], [-4.013, 5.676, 6.02], [4.013, 5.676, 6.02], [0.0, 0.0, 6.02], [0.047, 9.751, 7.844], [-2.066, 8.571, 7.922], [-0.057, 4.288, 7.991], [2.105, 8.471, 8.02], [1.953, 2.804, 8.053], [4.056, 4.446, 8.152], [-4.001, 4.356, 8.125], [-2.05, 2.815, 8.156], [-2.003, 7.289, 9.974], [0.682, 1.654, 9.997], [0.211, 10.488, 10.104], [-0.095, 5.609, 10.102], [2.122, 7.203, 10.142], [2.442, 4.477, 10.308], [-3.968, 5.775, 10.292], [-1.825, 2.062, 10.611], [4.79, 5.563, 11.342], [2.052, 9.353, 11.477], [-1.814, 9.23, 11.652], [-2.271, 4.542, 11.725], [2.463, 1.872, 11.727], [-0.01, 7.233, 12.326], [0.101, 3.494, 12.324], [-8.109, 5.696, 12.502], [3.333, 7.334, 13.014], [-4.547, 5.368, 13.183], [3.583, 3.721, 13.341], [-2.691, 7.323, 13.86], [-1.297, 5.413, 13.841], [5.422, 5.662, 13.971], [-1.287, 9.264, 13.939], [-2.672, 3.413, 13.979], [1.213, 5.432, 14.014], [1.141, 9.251, 14.038], [1.308, 1.75, 14.146], [-1.047, 1.726, 14.215], [-0.554, 7.32, 15.305], [-0.475, 3.694, 15.417], [1.848, 7.372, 15.373], [-6.139, 5.448, 15.404], [7.509, 5.412, 15.458], [1.953, 3.63, 15.483], [-4.707, 3.56, 15.607], [3.353, 5.553, 15.63], [-4.669, 7.353, 15.642], [5.335, 7.402, 16.341], [-2.744, 9.272, 16.267], [-2.725, 5.46, 16.259], [0.722, 5.518, 17.142], [0.687, 1.705, 17.122], [0.684, 9.214, 17.127], [2.664, 7.387, 17.73], [2.64, 3.594, 17.793], [-5.4, 5.474, 17.743], [-3.926, 3.603, 17.942], [4.104, 5.493, 17.96], [-3.942, 7.362, 17.959], [-1.513, 3.617, 18.011], [6.507, 5.47, 18.004], [-1.537, 7.368, 17.974], [4.757, 7.4, 19.329], [4.744, 3.586, 19.316], [-3.264, 5.478, 19.313], [-0.859, 1.7, 19.373], [-0.873, 9.258, 19.358], [-0.856, 5.498, 19.35], [0.596, 3.601, 19.524], [-7.447, 5.471, 19.567], [0.598, 7.383, 19.524], [2.556, 5.5, 20.168], [-5.504, 7.345, 20.152], [2.552, 9.282, 20.157], [-2.04, 3.59, 21.057], [5.934, 5.501, 21.019], [-2.08, 7.381, 21.011]]}}], "notes_on_the_results": {"notes": ["in its cell the two crystals have mixed, so the interface isn't abrupt: the barrier there is that of the mixed layer found, and not of the contact's own crystal and face, and the interface energy includes the heat of that reaction, as far as this thin cell and short search let it go", "the search could add or remove atoms at the chemical potentials given, as if from a reservoir, and the interface energy includes what that gained; had the two crystals been their only source, with pure elements left over, the same cells would give 1.93 J/m², or less if those elements reacted in turn"]}, "run_times": ["structure search with the learned potential PET-MAD (186 atoms): 593 s on 16 vCPUs (Intel Xeon).", "r²SCAN relaxation in our DFT code (186 atoms): 335 s on 60 vCPUs (Intel Xeon).", "r²SCAN single point in our DFT code (186 atoms): 1,108 s on 60 vCPUs (AMD EPYC)."]}